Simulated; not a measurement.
{"formula": "La3ZnAlS7", "space_group": "P6_3", "property": "large polarons", "method": {"name": "r²SCAN, by Fröhlich's model and Feynman's solution of it, from the band masses, the Born charges and the vibrations at Γ", "program": "dft", "known_error": "In our tests on six simple semiconductors and halides, the electrons' coupling lay within 20% of the value that follows from measurements in five (listed by Devreese, arXiv:cond-mat/0004497) and was half of it in CuCl (whose measured phonon we took from memory), and holes, edges of d or f bands and compounds of Pb, Bi or Po weren't tested."}, "notes": ["Masses are in electron masses, at the polar phonons' energy from each band edge, and α is the Fröhlich coupling. The model leaves out short-range forces, which can trap a carrier whatever its α.", "Here k is in the reciprocal vectors of the cell that is given.", "The remaining notes are on the crystal's structure and ground state.", "The gap in r²SCAN is typically 20 to 30% too narrow, by our tests."], "caution": "The crystal's structure or ground state is in some doubt; see the notes after the results.", "values": {"electron_frohlich_coupling": 2.36, "electron_polaron_binding_meV": 79, "electron_polaron_mass_m_e": 2.0, "hole_frohlich_coupling": 2.29, "hole_polaron_binding_meV": 77, "hole_polaron_mass_m_e": 1.9, "mean_longitudinal_polar_phonon_meV": 33}, "structure": {"cell": {"a": 10.277, "c": 6.118}, "sites": [["La", "6c", 0.1377, 0.3752, 0], ["Zn", "2a", 0, 0, 0.0635], ["Al", "2b", "1/3", "2/3", 0.4189], ["S", "2b", "1/3", "2/3", 0.7827], ["S", "6c", 0.0927, 0.2486, 0.5334], ["S", "6c", 0.1037, 0.5831, 0.2723]], "relaxed_in": "r²SCAN", "starting_structure": "a calculated one from the Materials Project"}, "ground_state": {"method": "r²SCAN", "program": "dft", "energy_above_hull_meV_per_atom": 7, "magnetic_order": "none"}, "notes_on_the_results": {"notes": ["ε∞ is 6.14 and ε₀ is 15.4, and 1/ε∞ − 1/ε₀, as a mean over directions, is 0.0979. The longitudinal polar modes that screen most lie between 21 and 55 meV.", "Electrons, at K: the conductivity mass is 1.1, and α uses ⟨√m⟩² = 1.3. Summed over the polar modes, α is 2.36, and with a mean phonon of 32 meV the length √(ħ/2mω) is 9.6 Å. The polaron is bound by 78.8 meV, and its mass is 2.0. With the band's anisotropy, the coupling is taken to add to the polaron's mass as α = 2.71 would in a round band. By direction and band, the masses run from about 0.79 to 4.0 or more, so one mass stands for them only roughly.", "Holes, at a point near k = (0, 0, 0.05): the conductivity mass is 1.2, and α uses ⟨√m⟩² = 1.2, over 2 bands. Summed over the polar modes, α is 2.29, and with a mean phonon of 33 meV the length √(ħ/2mω) is 9.8 Å. The polaron is bound by 76.9 meV, and its mass is 1.9. The bands' mixing, which is left out, would make the polaron heavier.", "The remaining notes are on the crystal's structure and ground state.", "The crystal's relaxation moved far from the starting structure."]}, "run_times": {"this_property": ["r²SCAN DFPT Γ-point phonons, permittivity and Born charges with their ground state (24 atoms, 45 k-points, further k-points of its own for the field's response): 2.3 min on 16 vCPUs (AMD EPYC).", "r²SCAN single point with band energies, 2 runs (24 atoms, 36 k-points): 37 s (bands at 64 k-points) and 42 s (bands at 71 k-points) on 16 vCPUs (AMD EPYC).", "r²SCAN single point with band energies, 3 runs (24 atoms, 36 k-points): from 26 s to 41 s (both of those: bands at 1 k-point) on 4 vCPUs (AMD EPYC), summing to 1.7 min.", "Together these used 65 vCPU-minutes."]}}